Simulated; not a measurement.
{"material": "amorphous SiO₂/largely crystalline HfO₂ with an oxide layer of 75% Ba and 25% Nb", "family": "dipole layers between amorphous silica and largely crystalline hafnia", "design": {"dopant": "Nb", "codopant": "Ba", "share": 75}, "added_cations_1e14_per_cm2": {"Ba": 5.44, "Nb": 1.81}, "method": "Learned potentials made this structure. NEP89 quenched the two films, and PET-MAD relaxed them, and then, with every mass set to 25 u, melted the middle of the stack at 5000 K, held it at 3200 K for 4.5 ps, cooled it to 1400 K in 9 ps and then to 100 K, and relaxed it. r²SCAN at 500 eV (PAW, Γ point, dipole correction) then relaxed it for up to 12 steps, towards 0.12 eV/Å. Atoms tagged 0 stayed where the potentials put them, and those tagged 2 moved as one body. The undoped stacks' and crystalline oxides' values were calculated beforehand in the DFT code, with the same PAW files. A threshold shift is the vacuum step of a blank, which is the same stack with a layer of HfO₂, less this stack's.", "check_against_measurements": "This method missed its check: for six elements, differences between mean shifts were 0.32 V off, where 0.25 was allowed and predicting no change gives 0.44. That supports a large change's direction, and not its size. The other quantities are unchecked. No measured shift was compared for Ba. No measured shift was compared for Nb.", "limits": "There is no silicon channel, gate metal or fixed charge, and the layer was put at the interface by hand. The potentials have no explicit long-range electrostatics. PET-MAD's energies favour large dipoles more than r²SCAN's do, so it probably exaggerates differences between layers. The slab's free faces can set its gap. The melt's height is fixed by an assumed volume for each oxide, which the added thickness mostly repeats.", "note": "This is one small glass. Its step scatters from glass to glass by 0.6 to 1.2 V, depending on the layer, so only the mean of many is a prediction. A state's shares are as the DFT code divides it among the atoms, and another division would give other shares.", "zero_of_the_shifts": "The blank only adds HfO₂ to HfO₂, which should shift nothing, yet its vacuum step lies 0.26 ± 0.05 V from that of the stack with no layer, for an unknown cause. So the zero of these shifts is unsure by about that much, and those from the blank were mostly more negative than the measured ones.", "threshold_shift_of_all_cells_V": {"mean": -1.18, "standard_error": 0.075, "cells": 127, "mean_from_the_stack_with_no_layer": -0.92}, "r2SCAN": {"vacuum_step_hafnia_less_silica_eV": 0.738, "slab_gap_eV": 3.129, "highest_filled_state_shares": {"O": 0.96, "Si": 0.0, "Hf": 0.04, "Ba": 0.0, "Nb": 0.0}, "lowest_empty_state_shares": {"O": 0.33, "Si": 0.01, "Hf": 0.06, "Ba": 0.01, "Nb": 0.6}, "threshold_shift_V": -1.793, "largest_force_left_eV_per_angstrom": 0.116, "dopants": {"Ba": {"effective_coordination_number": 5.7, "oxygen_bond_angstrom": 2.699, "share_of_its_oxygens_on_Si": 0.55, "share_of_its_oxygens_on_Hf": 0.52}, "Nb": {"effective_coordination_number": 5.07, "oxygen_bond_angstrom": 1.953, "share_of_its_oxygens_on_Si": 0.18, "share_of_its_oxygens_on_Hf": 0.73}}, "Si_O_Si_bridges": 43, "oxygens_on_one_Si": 11, "O_O_bonds": 0}, "structure_from_the_learned_potentials": {"cell_angstrom": [10.5, 10.5, 30.0], "elements": "O Si O O O Si Si Si Si O O Si O O Si O O Si O O O Si O O O O O Si Si Si O O O O O Si O Si O Si O O O Si Si O O O Si Si O O Si O Si O O O O O O Si O O Si O O O O O O Si Hf O O Hf O Hf O Hf O O Hf O Hf O O O O O Hf Hf Hf O O Hf O O O Hf O Hf O Hf O O O O Hf Hf Hf Hf O Hf O O O Hf O O O O O Hf O Hf O O O O Hf O O O O Hf O O O O O Hf O O O O O Ba O Nb O O Ba Ba Ba Ba O O O O Ba Nb O", "tags": "0001011010000111101011011110001101000101110000011001111010000110010101112222112111222211111122212211222211112211122221122121221111122111212222111111111111111111111", "positions_angstrom": [[9.705, 2.914, 5.424], [5.353, 4.503, 6.835], [2.316, 9.972, 5.949], [6.131, 3.62, 10.72], [0.91, 6.389, 7.765], [7.382, 9.025, 13.911], [6.2, 10.39, 11.553], [0.956, 6.766, 6.166], [0.526, 3.891, 13.518], [6.154, 0.969, 8.031], [7.594, 1.298, 5.862], [10.492, 2.656, 8.575], [0.578, 3.699, 7.479], [7.749, 0.046, 11.178], [4.917, 2.551, 11.111], [9.985, 4.262, 14.706], [1.969, 9.999, 10.4], [9.18, 1.547, 6.201], [5.359, 10.027, 10.204], [6.654, 5.392, 6.456], [2.08, 4.352, 13.683], [1.662, 8.593, 11.234], [1.204, 1.643, 8.953], [0.082, 8.61, 11.625], [8.707, 9.295, 13.009], [5.699, 1.409, 11.969], [1.884, 7.366, 10.18], [7.882, 5.614, 7.461], [3.874, 9.891, 6.486], [2.011, 6.292, 8.951], [8.272, 8.303, 10.479], [6.708, 6.159, 10.274], [5.508, 2.968, 6.318], [0.297, 2.264, 13.374], [10.183, 0.298, 5.851], [0.75, 9.684, 6.414], [4.953, 0.424, 5.783], [8.127, 6.914, 9.764], [9.308, 1.839, 7.8], [3.585, 3.617, 13.584], [9.94, 0.101, 10.31], [4.675, 4.695, 14.109], [0.666, 5.363, 5.342], [6.073, 1.426, 6.465], [3.725, 6.947, 6.648], [9.153, 5.271, 6.617], [5.13, 4.514, 8.456], [1.544, 4.97, 9.811], [0.061, 4.883, 10.498], [10.303, 4.247, 6.158], [4.221, 5.457, 6.191], [9.974, 3.476, 9.862], [0.835, 0.092, 9.417], [1.078, 3.122, 18.444], [6.323, 4.732, 9.558], [3.804, 10.355, 8.05], [7.267, 9.77, 15.367], [2.442, 7.147, 5.712], [4.506, 8.368, 6.411], [0.769, 9.697, 8.048], [0.193, 8.203, 5.949], [9.136, 9.412, 11.346], [6.076, 9.413, 12.857], [7.91, 7.113, 8.112], [4.909, 0.551, 9.0], [2.589, 8.594, 12.529], [7.689, 4.542, 8.682], [4.353, 1.889, 9.751], [3.37, 6.848, 8.244], [3.804, 3.309, 11.959], [9.471, 6.023, 10.125], [1.216, 1.791, 17.532], [0.912, 6.6, 24.219], [0.904, 2.598, 22.651], [0.912, 5.123, 22.835], [4.41, 1.346, 24.231], [9.95, 0.128, 15.472], [3.964, 0.968, 18.889], [2.662, 5.449, 24.651], [0.71, 10.455, 20.15], [7.434, 1.278, 19.541], [4.905, 7.959, 16.143], [6.16, 4.009, 23.125], [6.162, 0.198, 24.658], [0.908, 1.343, 24.231], [7.908, 10.376, 22.837], [6.16, 9.179, 20.96], [4.316, 2.844, 19.216], [3.157, 6.515, 20.213], [0.38, 0.492, 18.096], [7.42, 0.838, 17.675], [4.471, 8.068, 20.47], [7.911, 6.599, 24.222], [4.407, 7.846, 22.644], [0.91, 10.378, 22.83], [0.888, 3.248, 20.468], [2.659, 2.64, 24.605], [7.905, 2.599, 22.645], [9.222, 7.772, 16.452], [10.429, 9.196, 16.99], [6.163, 7.889, 24.599], [7.91, 1.347, 24.229], [4.411, 10.374, 22.842], [2.66, 4.007, 23.129], [2.668, 3.956, 21.061], [6.41, 7.924, 18.553], [2.466, 6.302, 17.148], [7.902, 4.249, 18.982], [6.16, 9.261, 23.127], [9.659, 9.264, 23.115], [7.061, 8.063, 16.607], [4.444, 4.59, 20.318], [8.108, 2.273, 14.058], [4.411, 6.594, 24.226], [2.654, 7.892, 24.596], [9.653, 2.643, 24.607], [7.906, 7.849, 22.636], [1.273, 7.199, 20.48], [6.205, 3.802, 21.019], [9.661, 5.454, 24.649], [4.41, 5.123, 22.836], [8.322, 9.565, 18.083], [9.661, 7.894, 24.586], [3.234, 8.05, 17.207], [4.407, 2.595, 22.646], [2.659, 9.26, 23.121], [3.561, 2.293, 14.445], [2.283, 1.146, 20.123], [2.514, 8.96, 21.031], [3.869, 9.185, 18.825], [7.972, 2.898, 20.524], [9.662, 0.199, 24.647], [6.16, 5.447, 24.65], [9.682, 9.217, 20.931], [0.77, 8.44, 18.87], [7.893, 8.658, 20.039], [2.656, 0.197, 24.65], [5.725, 6.373, 20.508], [7.91, 5.126, 22.834], [0.912, 7.848, 22.633], [6.157, 2.64, 24.6], [9.658, 4.011, 23.13], [9.605, 3.935, 21.086], [0.71, 5.455, 19.886], [0.015, 4.606, 12.09], [8.47, 2.292, 16.704], [5.122, 5.138, 18.451], [3.57, 3.991, 16.777], [7.08, 7.479, 14.374], [6.868, 5.852, 18.901], [1.779, 9.006, 16.194], [8.434, 6.833, 19.696], [10.259, 5.443, 17.529], [2.083, 0.292, 14.158], [8.557, 2.305, 11.648], [4.399, 7.246, 13.625], [10.097, 1.551, 20.423], [7.254, 6.034, 16.98], [2.765, 1.312, 17.361], [0.822, 2.326, 16.064], [7.339, 4.799, 14.777], [9.537, 1.939, 15.166], [5.522, 0.711, 17.587]]}, "structure_after_r2SCAN": {"cell_angstrom": [10.5, 10.5, 30.0], "elements": "O Si O O O Si Si Si Si O O Si O O Si O O Si O O O Si O O O O O Si Si Si O O O O O Si O Si O Si O O O Si Si O O O Si Si O O Si O Si O O O O O O Si O O Si O O O O O O Si Hf O O Hf O Hf O Hf O O Hf O Hf O O O O O Hf Hf Hf O O Hf O O O Hf O Hf O Hf O O O O Hf Hf Hf Hf O Hf O O O Hf O O O O O Hf O Hf O O O O Hf O O O O Hf O O O O O Hf O O O O O Ba O Nb O O Ba Ba Ba Ba O O O O Ba Nb O", "tags": "0001011010000111101011011110001101000101110000011001111010000110010101112222112111222211111122212211222211112211122221122121221111122111212222111111111111111111111", "positions_angstrom": [[9.705, 2.914, 5.424], [5.353, 4.503, 6.835], [2.316, 9.972, 5.949], [6.163, 3.61, 10.698], [0.91, 6.389, 7.765], [7.456, 9.129, 13.829], [6.212, 10.413, 11.489], [0.956, 6.766, 6.166], [0.606, 3.992, 13.449], [6.154, 0.969, 8.031], [7.594, 1.298, 5.862], [10.492, 2.656, 8.575], [0.578, 3.699, 7.479], [7.73, 0.087, 11.027], [4.924, 2.569, 11.067], [10.102, 4.355, 14.662], [1.986, 9.998, 10.373], [9.18, 1.547, 6.201], [5.327, 10.012, 10.183], [6.654, 5.392, 6.456], [2.155, 4.478, 13.555], [1.652, 8.598, 11.217], [1.204, 1.643, 8.953], [0.058, 8.599, 11.498], [8.757, 9.482, 12.912], [5.685, 1.417, 11.922], [1.898, 7.36, 10.174], [7.882, 5.614, 7.461], [3.874, 9.891, 6.486], [2.011, 6.292, 8.951], [8.24, 8.311, 10.48], [6.721, 6.158, 10.27], [5.508, 2.968, 6.318], [0.386, 2.375, 13.258], [10.183, 0.298, 5.851], [0.75, 9.684, 6.414], [4.953, 0.424, 5.783], [8.13, 6.927, 9.759], [9.308, 1.839, 7.8], [3.663, 3.763, 13.46], [9.951, 0.142, 10.272], [4.778, 4.847, 13.898], [0.666, 5.363, 5.342], [6.073, 1.426, 6.465], [3.725, 6.947, 6.648], [9.153, 5.271, 6.617], [5.13, 4.514, 8.456], [1.557, 4.959, 9.78], [0.068, 4.908, 10.464], [10.303, 4.247, 6.158], [4.221, 5.457, 6.191], [9.979, 3.487, 9.851], [0.854, 0.097, 9.41], [1.262, 3.302, 18.234], [6.329, 4.734, 9.558], [3.804, 10.355, 8.05], [7.365, 9.898, 15.254], [2.442, 7.147, 5.712], [4.506, 8.368, 6.411], [0.769, 9.697, 8.048], [0.193, 8.203, 5.949], [9.138, 9.458, 11.264], [6.125, 9.459, 12.795], [7.91, 7.113, 8.112], [4.909, 0.551, 9.0], [2.555, 8.63, 12.517], [7.689, 4.542, 8.682], [4.354, 1.902, 9.709], [3.37, 6.848, 8.244], [3.802, 3.376, 11.842], [9.485, 6.042, 10.057], [1.416, 1.943, 17.373], [1.093, 6.865, 24.005], [1.084, 2.863, 22.437], [1.092, 5.388, 22.621], [4.591, 1.611, 24.018], [10.063, 0.253, 15.354], [4.174, 1.151, 18.727], [2.842, 5.715, 24.437], [0.919, 10.703, 20.021], [7.61, 1.438, 19.431], [5.015, 8.121, 16.086], [6.34, 4.275, 22.911], [6.343, 0.463, 24.444], [1.089, 1.608, 24.017], [8.089, 10.642, 22.623], [6.335, 9.415, 20.767], [4.507, 3.044, 19.036], [3.341, 6.774, 19.896], [0.59, 0.647, 17.956], [7.617, 0.976, 17.584], [4.667, 8.292, 20.28], [8.091, 6.864, 24.008], [4.587, 8.112, 22.43], [1.091, 10.643, 22.616], [1.067, 3.522, 20.258], [2.839, 2.905, 24.392], [8.086, 2.865, 22.432], [9.377, 7.94, 16.292], [10.586, 9.335, 16.87], [6.343, 8.154, 24.385], [8.09, 1.613, 24.016], [4.592, 10.64, 22.628], [2.841, 4.273, 22.916], [2.842, 4.223, 20.854], [6.592, 8.086, 18.442], [2.608, 6.426, 16.829], [8.114, 4.401, 18.744], [6.34, 9.526, 22.913], [9.84, 9.529, 22.902], [7.223, 8.202, 16.518], [4.628, 4.788, 20.128], [8.188, 2.405, 14.03], [4.591, 6.859, 24.012], [2.834, 8.157, 24.382], [9.833, 2.909, 24.394], [8.086, 8.114, 22.423], [1.451, 7.398, 20.291], [6.426, 4.066, 20.781], [9.842, 5.72, 24.435], [4.59, 5.388, 22.622], [8.528, 9.703, 17.977], [9.841, 8.16, 24.372], [3.332, 8.181, 17.13], [4.587, 2.861, 22.432], [2.839, 9.526, 22.908], [3.704, 2.465, 14.352], [2.492, 1.371, 19.941], [2.682, 9.195, 20.822], [4.072, 9.42, 18.656], [8.178, 3.102, 20.326], [9.842, 0.465, 24.433], [6.341, 5.713, 24.436], [9.892, 9.42, 20.721], [0.988, 8.541, 18.646], [8.087, 8.792, 19.948], [2.836, 0.463, 24.436], [5.9, 6.576, 20.357], [8.09, 5.392, 22.62], [1.093, 8.114, 22.419], [6.338, 2.906, 24.386], [9.839, 4.277, 22.916], [9.777, 4.19, 20.872], [0.913, 5.653, 19.667], [0.017, 4.71, 12.053], [8.699, 2.434, 16.669], [5.307, 5.342, 18.27], [3.738, 4.135, 16.65], [7.202, 7.581, 14.263], [7.056, 5.994, 18.79], [1.948, 9.171, 16.061], [8.622, 6.973, 19.561], [10.41, 5.62, 17.328], [2.244, 0.449, 14.139], [8.592, 2.299, 11.668], [4.381, 7.373, 13.694], [10.296, 1.796, 20.239], [7.434, 6.2, 16.844], [2.972, 1.493, 17.2], [1.008, 2.394, 15.878], [7.444, 4.948, 14.657], [9.664, 2.066, 15.104], [5.729, 0.916, 17.417]]}, "run_times": ["melt and quench of 2 cells with the learned potential PET-MAD, 64 runs (163 atoms): 2,901 to 10,385 s each on 4 vCPUs (AMD EPYC, Intel Xeon).", "r²SCAN relaxation, 127 runs (163 atoms): 127 to 1,508 s each on 16 vCPUs (AMD EPYC, Intel Xeon).", "HSE06 single point, 4 runs (163 atoms): 476 to 915 s each on 16 vCPUs (AMD EPYC, Intel Xeon)."]}